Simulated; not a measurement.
{"formula": "Ba2CuF6", "space_group": "C2/m", "property": "Bader charges", "method": {"name": "r²SCAN+U (U = 3 eV on Cu), with Bader's analysis of the density", "program": "our DFT code", "known_error": "In our tests on over 100 crystals, our DFT code's and VASP's mean charges of an element differed by 0.01 e in the median, and by about 0.3 e at most, in perchlorates, where our DFT code's match a calculation with all the electrons."}, "notes": ["A Bader charge is not an oxidation state: in a salt it's usually smaller, and in an alloy it also counts how the atoms share the space.", "Our own script averages the atoms' charges, and gives any maximum of the density on a bond between two like atoms of a non-metal or metalloid to those atoms.", "The remaining notes are on the crystal's structure and ground state.", "In our tests on five chlorides and bromides, the gap in r²SCAN with a U was up to 1.5 eV too narrow. We have tested no fluoride, whose gap may be several eV too narrow.", "r²SCAN+U can choose the wrong magnetic order, or give one to a crystal that really has none.", "With a U, an order of the d orbitals can distort a crystal far more than it really does."], "structure": {"cell": {"a": 10.419, "b": 5.598, "c": 4.49, "beta": 91.04}, "sites": [["Ba", "4i", 0.3352, 0, 0.2672], ["Cu", "2a", 0, 0, 0], ["F", "4i", 0.1897, 0, 0.7614], ["F", "8j", 0.079, 0.2507, 0.2317]], "relaxed_in": "r²SCAN+U (U = 3 eV on Cu)", "starting_structure": "a calculated one from the Alexandria database"}, "values": {"mean_charges_e": {"Ba": 1.73, "Cu": 1.41, "F": -0.81}, "mean_basin_volumes_Å3": {"Ba": 22.1, "Cu": 8.9, "F": 13.0}}, "ground_state": {"method": "r²SCAN+U", "program": "our DFT code", "energy_above_hull_meV_per_atom": 18, "magnetic_order": "antiferromagnetic"}, "notes_on_the_results": {"notes": ["The remaining notes are on the crystal's structure and ground state.", "The crystal's relaxation began in space group P-3m1 with 9 atoms in the primitive cell, and didn't keep that symmetry.", "The crystal lies 18 meV per atom above another structure of this formula, a measured one (COD 7221242) in space group Cmce."]}, "run_times": {"this_property": ["Our DFT code, r²SCAN+U single point with Bader charges (18 atoms, 192 k-points, spin-polarised): 50 s on 16 vCPUs (Intel Xeon)."]}}